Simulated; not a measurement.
{"formula": "TiRuRhGa", "space_group": "F-43m", "property": "lattice thermal conductivity", "of": {"temperature_K": 600}, "method": {"name": "the phonons' Boltzmann equation with three-phonon, four-phonon and isotope scattering but none by electrons, and wave-like tunnelling between branches, on forces from r²SCAN", "program": "The DFT code, phono3py 4.13 and FourPhonon 1.3, with our own scripts for the force constants", "known_error": "In our test of r²SCAN near 300 K on 44 crystals that are bonded in three dimensions, it lay typically 13% above single crystals' measured values and 50% above polycrystals', and one in ten was off by a factor of 2. None of those was a metal or a magnet, or held hydrogen."}, "notes": ["The conductivity is a mean over directions, for the perfect lattice as it is at 0 K, whether or not that survives to this temperature.", "The force constants were fitted to the forces in 84 randomly displaced supercells, without the long-range forces of Born charges, which need a gap.", "In r²SCAN the crystal has no gap, or one of under 0.1 eV. Heat that electrons carry, which is most of a good metal's, is left out, and so is their scattering of phonons. In our test, InAs, InSb and black phosphorus, whose calculated gaps are under 0.1 eV, came within 13% of their measured conductivities. Cu, TiC and θ-TaN came within 15% of the lattice's part in published calculations that have that scattering, but W was 4 times as high. Al was about 2 to 3.5 times as high as published even without it. TiN, HfN, TaC and NbC, which were checked for their high values, were 4 to 9 times as high as published lattice parts.", "The strongest bonds set the cubic forces' share, which says little of a loosely held atom.", "The carriers' medians are weighted by the heat that each mode carries, and that of the free path needn't be the product of the other two. These medians follow whichever modes still carry the heat, so more scattering can raise them.", "Branches are counted from the lowest at each wavevector.", "The phonons' mesh has 3,375 wavevectors, and a listed mode's share of the heat is that of all its equivalent wavevectors together. The modes nearest Γ also stand for the longer waves that the mesh misses, so their shares, and those of the lowest frequencies, depend on the mesh. The four-phonon rates are sampled at random, so the lifetime and share of a mode that is scattered mostly that way can be far off.", "Tunnelling between branches is in the conductivity, and is left out of the shares of the heat and of the medians.", "The grains' walls are taken to scatter every phonon.", "The crystal is taken as perfectly ordered, and any mixing of its elements on one kind of site, as in a solid solution, would usually lower the conductivity, and greatly if their masses differ widely.", "The heat capacity and the diffusivity too are the vibrations' alone.", "The supercells' electrons are smeared by 0.2 eV, which weakens any anomaly that comes from the Fermi surface.", "Wavevectors q are in the reciprocal axes of the conventional cell."], "values": {"conductivity_W_per_m_K": 12, "isotopically_pure_conductivity_W_per_m_K": 12, "conductivity_in_100_nm_grains_W_per_m_K": 9.4, "frequency_below_which_heat_is_carried_in_100_nm_grains_cm-1": {"50%": 136, "90%": 212}, "percent_of_heat_by_the_lowest_three_branches_in_100_nm_grains": 64, "lattice_thermal_diffusivity_mm2_per_s": 4.0, "isochoric_heat_capacity_MJ_per_m3_K": 2.93, "heat_carriers": {"median_free_path_nm": 14, "median_speed_km_per_s": 2.7, "median_lifetime_ps": 6.0, "percent_of_heat_capacity_that_carries_half_the_heat": 5.8}, "frequency_below_which_heat_is_carried_cm-1": {"50%": 128, "90%": 207}, "percent_of_heat_by_frequency_cm-1": {"0 to 25": 3, "25 to 50": 9, "50 to 75": 9, "75 to 100": 11, "100 to 125": 14, "125 to 150": 16, "150 to 175": 14, "175 to 200": 11, "200 to 225": 8, "225 to 250": 1, "over 250": 4}, "percent_of_heat_by_branch": {"1": 20, "2": 21, "3": 28, "4": 8, "5": 5, "6": 4, "7 to 12": 13}, "modes_that_carry_the_most_heat": [{"branch": 3, "at": "q = (1/15, 1/15, 1/15)", "equivalent_wavevectors": 8, "frequency_cm-1": 40, "speed_km_per_s": 6.2, "lifetime_ps": 23, "percent_of_heat": 2.5}, {"branch": 3, "at": "q = (1/5, 1/15, 1/15)", "equivalent_wavevectors": 24, "frequency_cm-1": 75, "speed_km_per_s": 5.8, "lifetime_ps": 10, "percent_of_heat": 2.1}, {"branch": 3, "at": "q = (2/15, 0, 0)", "equivalent_wavevectors": 6, "frequency_cm-1": 46, "speed_km_per_s": 6.1, "lifetime_ps": 27, "percent_of_heat": 1.9}, {"branch": 3, "at": "q = (1/3, 1/5, 1/15)", "equivalent_wavevectors": 48, "frequency_cm-1": 127, "speed_km_per_s": 4.9, "lifetime_ps": 6.4, "percent_of_heat": 1.6}, {"branch": 1, "at": "q = (1/15, 1/15, 1/15)", "equivalent_wavevectors": 8, "frequency_cm-1": 22, "speed_km_per_s": 3.4, "lifetime_ps": 46, "percent_of_heat": 1.5}, {"branch": 2, "at": "q = (1/15, 1/15, 1/15)", "equivalent_wavevectors": 8, "frequency_cm-1": 22, "speed_km_per_s": 3.4, "lifetime_ps": 46, "percent_of_heat": 1.5}, {"branch": 3, "at": "q = (2/15, 2/15, 0)", "equivalent_wavevectors": 12, "frequency_cm-1": 65, "speed_km_per_s": 6.0, "lifetime_ps": 12, "percent_of_heat": 1.5}, {"branch": 3, "at": "q = (1/5, 1/5, 1/15)", "equivalent_wavevectors": 24, "frequency_cm-1": 97, "speed_km_per_s": 5.6, "lifetime_ps": 7.9, "percent_of_heat": 1.3}], "heat_capacity_weighted_anharmonic_linewidth_percent_of_frequency": 0.69, "cubic_forces_at_classical_thermal_displacements_percent_of_harmonic": 15, "four_phonon_percent_of_heat_carrying_phonons_scattering": 18, "tunnelling_percent_of_conductivity": 1}, "structure": {"cell": {"a": 6.054}, "sites": [["Ti", "4a", 0, 0, 0], ["Ru", "4c", 0.25, 0.25, 0.25], ["Rh", "4d", 0.75, 0.75, 0.75], ["Ga", "4b", 0.5, 0.5, 0.5]], "relaxed_in": "r²SCAN", "starting_structure": "a calculated one from the Alexandria database"}, "ground_state": {"method": "r²SCAN", "program": "dft", "energy_above_hull_meV_per_atom": 0, "magnetic_order": "none"}, "notes_on_the_results": {"notes": ["The conductivity would be 34% higher without four-phonon scattering, and unchanged in the relaxation-time approximation.", "Our own correction for the longest sound waves, which phono3py's mesh samples poorly, gives 5% of the conductivity.", "By the fitted force constants, the lowest optical mode at Γ is 212 cm⁻¹, with 74% of its kinetic energy on Ga and 21% on Rh; and the lowest mode of the waves that double the cell, at X, is 140 cm⁻¹, moving the atoms mostly across the wavevector, with 42% of its kinetic energy on Ga, 38% on Rh and 15% on Ru. A mode can be low because its atoms are heavy, so these shares needn't show which atom is held most loosely.", "A separate calculation of its harmonic spectrum, by frozen waves, found no imaginary mode at its own wavevectors."]}, "run_times": {"this_property": ["Drawing of randomly displaced supercells: 1 s on 4 vCPUs (Intel Xeon).", "r²SCAN single point, 80 runs: from 10 s (16 atoms, 96 k-points) to 42 s (32 atoms, 90 k-points) on 16 vCPUs, summing to 26 min.", "r²SCAN single point, 8 runs (16 atoms): from 16 s to 28 s (both of those: 4×4×4 k-mesh) on 4 vCPUs (AMD EPYC), summing to 3.1 min.", "phono3py and FourPhonon, phonon Boltzmann transport with three-phonon scattering and randomly sampled four-phonon processes, after a fit of force constants to given forces (4 atoms, 3,375 three-phonon q-points): 88 s on 16 vCPUs (AMD EPYC).", "Together these used 7.5 vCPU-hours."]}}